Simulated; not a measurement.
{"formula": "Y2GeWO8", "space_group": "I-4", "property": "electric field gradients and quadrupole couplings", "method": {"name": "r²SCAN", "program": "dft", "known_error": "In our tests on 74 crystals, 83 quadrupole couplings of various elements lay typically 10% from the measured ones, and within 25% four times in five, though small ones can be far off."}, "notes": ["The gradients are for atoms at rest. Vzz is the tensor's principal value of largest size. A coupling is the size of eQVzz/h, for the isotope's tabulated quadrupole moment Q (Stone, IAEA, INDC(NDS)-0833, 2021). A site's number counts its element's sites in the structure's order.", "Spin–orbit coupling is left out, which can move the gradients at and beside W. In our tests it moved some heavy elements' by next to nothing, and Bi's in Bi₂Se₃ by over half.", "We haven't compared a gradient at W with measurement, so the known error doesn't cover it.", "The remaining notes are on the crystal's structure and ground state.", "In a wide-gap oxide of Ti, V, Nb, Ta, Mo or W, the gap in r²SCAN is typically 0 to 15% below the measured edge of absorption, by our tests."], "structure": {"cell": {"a": 5.099, "c": 11.02}, "sites": [["Y", "2a", 0, 0, 0], ["Y", "2c", 0, 0.5, 0.25], ["Ge", "2b", 0, 0, 0.5], ["W", "2d", 0, 0.5, 0.75], ["O", "8g", 0.1576, 0.2408, 0.8326], ["O", "8g", 0.17, 0.7608, 0.4126]], "relaxed_in": "r²SCAN", "starting_structure": "a guess, made by putting other elements into another crystal's structure, and relaxing or resizing it with learned potentials"}, "values": {"sites": {"Y1": {"Vzz_1e21_V_per_m2": -0.72, "asymmetry": 0.0}, "Y2": {"Vzz_1e21_V_per_m2": -3.17, "asymmetry": 0.0}, "Ge": {"Vzz_1e21_V_per_m2": 3.01, "asymmetry": 0.0, "isotope": "73Ge", "quadrupole_coupling_size_MHz": 14.3, "highest_NQR_line_MHz": 2.38}, "W": {"Vzz_1e21_V_per_m2": 32.0, "asymmetry": 0.0}, "O1": {"Vzz_1e21_V_per_m2": 3.39, "asymmetry": 0.23, "Vzz_axis": "towards a neighbouring W", "isotope": "17O", "quadrupole_coupling_size_MHz": 2.1, "highest_NQR_line_MHz": 0.622}, "O2": {"Vzz_1e21_V_per_m2": 8.91, "asymmetry": 0.09, "Vzz_axis": "towards a neighbouring Ge", "isotope": "17O", "quadrupole_coupling_size_MHz": 5.52, "highest_NQR_line_MHz": 1.65}}}, "ground_state": {"method": "r²SCAN", "program": "dft", "energy_above_hull_meV_per_atom": 0, "magnetic_order": "none"}, "notes_on_the_results": {"notes": ["By Löwdin's projections, O1's p orbital along the axis of Vzz holds 1.55 electrons, and the two across it 1.66 each on average; O2's p orbital along the axis of Vzz holds 1.55 electrons, and the two across it 1.77 each on average. These counts move charge from anions to cations, so they compare only between sites with like neighbours, and to about 0.03 electron. In our tests such counts followed large changes of a gradient, but not always those of about 10%."]}, "run_times": {"this_property": ["r²SCAN single point with electric field gradients (12 atoms, 256 k-points): 17 s on 4 vCPUs (AMD EPYC).", "r²SCAN single point (12 atoms, 256 k-points): 26 s on 4 vCPUs (AMD EPYC).", "Together these used 2.9 vCPU-minutes."]}}